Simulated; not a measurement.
{"formula": "Hf2Mn4Ga3C3", "space_group": "C2/c", "property": "Bader charges", "method": {"name": "r²SCAN, with Bader's analysis of the density", "program": "our DFT code", "known_error": "In our tests on over 100 crystals, our DFT code's and VASP's mean charges of an element differed by 0.01 e in the median, and by about 0.3 e at most, in perchlorates, where our DFT code's match a calculation with all the electrons."}, "notes": ["A Bader charge is not an oxidation state: in a salt it's usually smaller, and in an alloy it also counts how the atoms share the space.", "Our own script averages the atoms' charges, and gives any maximum of the density on a bond between two like atoms of a non-metal or metalloid to those atoms.", "Electrons between the atoms, as in an electride, count as an atom's unless the density has a maximum there.", "The values leave out spin–orbit coupling.", "The remaining notes are on the crystal's structure and ground state.", "r²SCAN can give a metal moments that are too large, or that the real one lacks, and can choose the wrong order."], "values": {"mean_charges_e": {"Hf": 1.78, "Mn": 0.74, "Ga": -0.53, "C": -1.64}, "mean_basin_volumes_Å3": {"Hf": 13.2, "Mn": 10.2, "Ga": 17.0, "C": 10.7}}, "structure": {"cell": {"a": 8.977, "b": 5.219, "c": 13.185, "beta": 103.11}, "sites": [["Hf", "8f", 0.0468, 0.0834, 0.8891], ["Mn", "8f", 0.1088, 0.4143, 0.0795], ["Mn", "8f", 0.2255, 0.4168, 0.4205], ["Ga", "4e", 0, 0.4554, 0.25], ["Ga", "8f", 0.2314, 0.1494, 0.2498], ["C", "4c", 0.25, 0.25, 0], ["C", "8f", 0.0851, 0.2553, 0.5]], "relaxed_in": "r²SCAN", "starting_structure": "a calculated one from the Open Quantum Materials Database"}, "ground_state": {"method": "r²SCAN", "program": "our DFT code", "energy_above_hull_meV_per_atom": 94, "magnetic_order": "ferrimagnetic"}, "notes_on_the_results": {"notes": ["The remaining notes are on the crystal's structure and ground state.", "Its opposed Mn moments are equal, as in an antiferromagnet, and it counts as ferrimagnetic only because no symmetry relates their sites."]}, "run_times": {"this_property": ["Our DFT code, r²SCAN single point with Bader charges (24 atoms, 297 k-points, spin-polarised): 4.3 min on 16 vCPUs (Intel Xeon)."]}}